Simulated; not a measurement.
{"formula": "GeVO4", "space_group": "I-4", "property": "electric field gradients and quadrupole couplings", "method": {"name": "r²SCAN+U (U = 1 eV on V)", "program": "dft", "known_error": "In our tests on 74 crystals, none a known magnet or with a U, 83 quadrupole couplings lay typically 10% from the measured ones, but small ones can be far off, and in four salts with nearly degenerate d orbitals Fe's Mössbauer splittings were mostly 1.6 to 3 times too large."}, "notes": ["The gradients are for atoms at rest. Vzz is the tensor's principal value of largest size. A coupling is the size of eQVzz/h, for the isotope's tabulated quadrupole moment Q (Stone, IAEA, INDC(NDS)-0833, 2021).", "The gradients are those of the magnetic state, whose order, uneven filling of the orbitals or slight distortion can give a site a gradient or an asymmetry that the structure's symmetry forbids. Where it makes a site's atoms differ, the largest is given. An NQR line leaves out the hyperfine field of that order, which would split it.", "The remaining notes are on the crystal's structure and ground state.", "r²SCAN+U can choose the wrong magnetic order, or give one to a crystal that really has none.", "A U can give moments to a compound with one d electron that really has none, as it does the metal SrVO₃, and VO₂, whose ions really pair."], "caution": "The crystal's structure or ground state is in some doubt; see the notes after the results.", "structure": {"cell": {"a": 5.123, "c": 8.148}, "sites": [["Ge", "2a", 0, 0, 0], ["V", "2c", 0, 0.5, 0.25], ["O", "8g", 0.1291, 0.2517, 0.1201]], "relaxed_in": "r²SCAN+U (U = 1 eV on V)", "starting_structure": "a calculated one from the Alexandria database"}, "values": {"sites": {"Ge": {"Vzz_1e21_V_per_m2": 0.063, "asymmetry": 0.0, "isotope": "73Ge", "quadrupole_coupling_size_MHz": 0.298, "highest_NQR_line_MHz": 0.05}, "V": {"Vzz_1e21_V_per_m2": 7.78, "asymmetry": 0.0, "Vzz_axis": "along c", "isotope": "51V", "quadrupole_coupling_size_MHz": 9.78, "highest_NQR_line_MHz": 2.1}, "O": {"Vzz_1e21_V_per_m2": 8.71, "asymmetry": 0.12, "isotope": "17O", "quadrupole_coupling_size_MHz": 5.39, "highest_NQR_line_MHz": 1.61}}}, "ground_state": {"method": "r²SCAN+U", "program": "dft", "energy_above_hull_meV_per_atom": 154, "magnetic_order": "ferromagnetic", "kind_of_order_is_decided_in_this_method": false}, "notes_on_the_results": {"notes": ["By Löwdin's projections, V's d orbitals hold 3.17 electrons, and dxy + dx²−y² − (dxz + dyz)/2 − dz² is +0.56, with z along the axis of Vzz. These counts move charge from anions to cations, so they compare only between sites with like neighbours, and to about 0.03 electron. A positive imbalance makes Vzz more positive, but uneven p orbitals, which aren't counted, often outweigh it.", "The remaining notes are on the crystal's structure and ground state.", "Another structure of this formula, one built by analogy in space group Cmmm, lies 148 meV per atom below the crystal.", "The magnetic order is undecided, since the lowest states are too close to rank with confidence.", "The gap depends on the order: in r²SCAN+U and on the same k-points, another state, with opposed spins and no net moment, has a gap that is 0.16 eV wider.", "The electrons with a U may settle in several states, and this is the lowest that a search found in this cell."]}, "run_times": {"this_property": ["r²SCAN+U single point with electric field gradients (6 atoms, 432 k-points, spin-polarised): 26 s on 4 vCPUs (AMD EPYC).", "r²SCAN+U single point (6 atoms, 432 k-points, spin-polarised): 37 s on 4 vCPUs (AMD EPYC).", "Together these used 4.2 vCPU-minutes."]}}